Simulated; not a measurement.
{"formula": "Ta3PdN", "space_group": "Cmcm", "property": "electric field gradients and quadrupole couplings", "method": {"name": "r²SCAN", "program": "dft", "known_error": "In our tests on 74 crystals, 83 quadrupole couplings of various elements lay typically 10% from the measured ones, and within 25% four times in five, though small ones can be far off."}, "notes": ["The gradients are for atoms at rest. Vzz is the tensor's principal value of largest size. A coupling is the size of eQVzz/h, for the isotope's tabulated quadrupole moment Q (Stone, IAEA, INDC(NDS)-0833, 2021). A site's number counts its element's sites in the structure's order.", "Spin–orbit coupling is left out, which can move the gradients at and beside Ta. In our tests it moved some heavy elements' by next to nothing, and Bi's in Bi₂Se₃ by over half."], "caution": "Some of these results are doubtful; see the notes after them.", "structure": {"cell": {"a": 3.095, "b": 10.898, "c": 8.675}, "sites": [["Ta", "4c", 0, 0.0335, 0.25], ["Ta", "8f", 0, 0.369, 0.0378], ["Pd", "4c", 0, 0.7495, 0.25], ["N", "4a", 0, 0, 0]], "relaxed_in": "r²SCAN", "starting_structure": "a calculated one from the Alexandria database"}, "values": {"sites": {"Ta1": {"Vzz_1e21_V_per_m2": 11.4, "asymmetry": 0.83, "isotope": "181Ta", "quadrupole_coupling_size_MHz": 873, "highest_NQR_line_MHz": 173}, "Ta2": {"Vzz_1e21_V_per_m2": 14.8, "asymmetry": 0.08, "isotope": "181Ta", "quadrupole_coupling_size_MHz": 1134, "highest_NQR_line_MHz": 243}, "Pd": {"Vzz_1e21_V_per_m2": null}, "N": {"Vzz_1e21_V_per_m2": 0.54, "asymmetry": 0.56, "Vzz_axis": "at 63° to its shortest bond (to Ta)", "isotope": "14N", "quadrupole_coupling_size_MHz": 0.268, "highest_NQR_line_MHz": 0.238}}}, "ground_state": {"method": "r²SCAN", "program": "dft", "energy_above_hull_meV_per_atom": 103, "magnetic_order": "none"}, "notes_on_the_results": {"notes": ["In 10²¹ V/m², Vzz comes out as +10.5 (asymmetry 0.42) at Pd. That isn't given as a value, since it's what is left of large parts that cancel, on which our codes have disagreed.", "By Löwdin's projections, N's p orbital along the axis of Vzz holds 1.38 electrons, and the two across it 1.39 each on average. These counts move charge from anions to cations, so they compare only between sites with like neighbours, and to about 0.03 electron. In our tests an imbalance of under 0.2 electron followed the gradient poorly.", "At Ta1 and Ta2, a coarser mesh of k-points may change the gradient by up to a quarter, or by 0.04 × 10²¹ V/m² where it is small.", "Where the asymmetry is near 1, Vzz's sign and axis say little."]}, "run_times": {"this_property": ["r²SCAN single point with electric field gradients, 2 runs (10 atoms): 15 s (1,500 k-points) and 20 s (2,880 k-points) on 16 vCPUs (AMD EPYC).", "r²SCAN single point (10 atoms, 648 k-points): 30 s on 4 vCPUs (AMD EPYC).", "Together these used 11 vCPU-minutes."]}}